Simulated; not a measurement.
{"formula": "Fe2VSe4", "space_group": "C2/m", "property": "Bader charges", "method": {"name": "r²SCAN, with Bader's analysis of the density", "program": "our DFT code", "known_error": "In our tests on over 100 crystals, our DFT code's and VASP's mean charges of an element differed by 0.01 e in the median, and by about 0.3 e at most, in perchlorates, where our DFT code's match a calculation with all the electrons."}, "notes": ["Sites are numbered by element in the order of the structure's list, and are given only where an element's atoms differ by 0.05 e or more.", "A Bader charge is not an oxidation state: in a salt it's usually smaller, and in an alloy it also counts how the atoms share the space.", "Our own script averages the atoms' charges, and gives any maximum of the density on a bond between two like atoms of a non-metal or metalloid to those atoms.", "Electrons between the atoms, as in an electride, count as an atom's unless the density has a maximum there.", "The remaining notes are on the crystal's structure and ground state.", "Without a U, r²SCAN can turn an insulating sulfide or selenide with moments into a metal, as r²SCAN did GaV₄S₈ in our tests, though most such metals had no gap in HSE06 either.", "r²SCAN can give a metal moments that are too large, or that the real one lacks, and can choose the wrong order."], "caution": "The crystal's structure or ground state is in some doubt; see the notes after the results.", "values": {"mean_charges_e": {"Fe": 0.9, "V": 1.31, "Se": -0.78}, "charges_of_unlike_sites_e": {"Se1": -0.73, "Se2": -0.83}, "mean_basin_volumes_Å3": {"Fe": 11.6, "V": 10.7, "Se": 27.5}}, "structure": {"cell": {"a": 14.713, "b": 3.462, "c": 7.011, "beta": 126.35}, "sites": [["Fe", "4i", 0.2362, 0, 0.3243], ["V", "2a", 0, 0, 0], ["Se", "4i", 0.117, 0, 0.462], ["Se", "4i", 0.3721, 0, 0.0062]], "relaxed_in": "r²SCAN", "starting_structure": "a calculated one from the Materials Project"}, "ground_state": {"method": "r²SCAN", "program": "our DFT code", "energy_above_hull_meV_per_atom": 79, "magnetic_order": "antiferromagnetic"}, "notes_on_the_results": {"notes": ["The remaining notes are on the crystal's structure and ground state.", "Another structure of this formula, one from the Materials Project in space group Cm, lies 12 meV per atom below the crystal.", "In its magnetic order, a distortion strains the crystal by up to 0.8% and shifts atoms by up to 0.07 Å, which is averaged out in the structure that is given."]}, "run_times": {"this_property": ["Our DFT code, r²SCAN single point with Bader charges (14 atoms, 336 k-points, spin-polarised): 84 s on 16 vCPUs (AMD EPYC)."]}}